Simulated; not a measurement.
{"formula": "AlN", "space_group": "P6_3mc", "property": "the gap in a hybrid that is tuned to an exact condition in this crystal", "method": {"name": "an optimally tuned hybrid, starting from the crystal as relaxed in r²SCAN", "program": "Our DFT code; Quantum ESPRESSO 7.5 and the patched development version 8.0dev_s227 for the tuning; Wannier90 4.0.3", "run_in": "an optimally tuned hybrid", "in_general": "It is a PBE-based variant of Wing et al.'s hybrid (arXiv:2012.03278). Exact exchange has a share 1/ε∞ at long range. At short range it is tuned until removing an electron from a valence Wannier function costs its level's depth. Elements beyond Ni bring spin–orbit coupling. On 16 simple solids' measured cells, ours missed measured gaps by 0.13 eV on average, 0.4 at worst, allowing for omitted zero-point motion. Quantum ESPRESSO gives the energies, Wannier90 the function, pydefect the images' term and our DFT code the bands. Our own scripts find the share and the function's level and spread, and take spin–orbit coupling and off-mesh edges from a simpler hybrid.", "caveats": ["With r²SCAN's permittivity in place of a hybrid's, this version's gaps lay 0.1 eV under the published method's on average in 16 solids, and 0.3 eV under at most."]}, "notes": ["The crystal as relaxed in r²SCAN was calculated, with no atom moved, in a hybrid based on PBE whose share of exact exchange changes smoothly with the distance between electrons, from one value to another, and is half-way at 1.3 Å. That distance, set by a range parameter of 0.2 per bohr, is held fixed. Quantum ESPRESSO and Wannier90 tuned the share, and our DFT code gave the bands.", "The share at short range was tuned on a Wannier function of the topmost isolated valence bands (3 per formula unit), the one whose mean level was highest in a first trial. Its centre is at N, and its spread is 1.29 Å².", "This is the gap of a rigid lattice. Zero-point motion narrows MgO's by 0.5 eV and LiF's by 1.2 (Miglio et al., arXiv:2011.12765; Engel et al., arXiv:2205.04265)."], "structure": {"cell": {"a": 3.107, "c": 4.978}, "sites": [["Al", "2b", "1/3", "2/3", 0], ["N", "2b", "1/3", "2/3", 0.3816]], "relaxed_in": "r²SCAN", "starting_structure": "a measured one from the Crystallography Open Database"}, "values": {"band_gap_by_the_optimally_tuned_hybrid_in_eV": 6.48, "excess_of_the_least_direct_gap_over_the_band_gap_by_the_optimally_tuned_hybrid_in_eV": 0, "tuned_share_of_exact_exchange_at_short_range_in_%": 30, "spread_of_the_Wannier_function_that_it's_tuned_on_in_Å²": 1.29}, "notes_on_the_results": {"notes": ["At long range the share is 23.8%, the inverse of the electronic permittivity, which by perturbation theory in r²SCAN is 4.20, the mean of the principal values 4.14, 4.14 and 4.33.", "In exact theory, taking an electron out of the highest filled level costs just that level's depth. A solid's bands are too spread out to show whether a hybrid obeys this, so it is asked of the function. In a cell of 56 atoms, with 0.59 eV added for the hole's periodic images, taking the electron out cost 0.13 eV more than the depth at a share of 26%, and within 0.01 eV of the depth at a share of 30%. A straight line through those gives the tuned share, 30.0%. An error of a tenth in the images' term would move that by 1.9 points.", "Band gap in the tuned hybrid, without spin–orbit coupling: 6.48 eV, direct, at Γ."]}, "run_times": {"this_calculation": ["Our DFT code, r²SCAN DFPT permittivity and Born charges with their ground state (4 atoms, 320 k-points, 384-point k-mesh for the field's response in a reduced basis): 17 s on 4 vCPUs (Intel Xeon).", "pydefect, image-charge correction: 2 s on 4 vCPUs (AMD EPYC).", "Our DFT code, PBE-based global hybrid single point (4 atoms, 144 k-points): 3 s on 16 vCPUs (Intel Xeon).", "Our DFT code, range-separated hybrid single point (4 atoms, 144 k-points): 3 s on 16 vCPUs (AMD EPYC)."]}}